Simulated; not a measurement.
{"material": "W(110) on CaTiO₃(001) (orthorhombic perovskite structure)", "family": "metal films on oxides and halides", "design": {"metal": "W(110)", "substrate": "CaTiO3(001)"}, "interface": "W(110) on CaTiO₃(001) (orthorhombic perovskite structure)", "metal_structure": "bcc", "model": "A clean film on a clean face, at 0 K. It is strained to a common cell with at least six of its atoms to a layer, and never to a smaller one or a multiple of that, even where the two lattices match, so it usually meets the face at many different sites. The work of adhesion is the work to part them, or twice the metal's surface energy if that is less. The contact angle follows from it by the Young–Dupré equation.", "method": "r²SCAN+rVV10 with PAW at 450 eV, in the DFT code. The learned potential PET-MAD searched for the face's reconstruction and the film's placing, and DFT relaxed the lowest that it found, with the ceramic's lower half held and the film's outer layers rigid. There is no dipole correction. Each material's crystal and surface energy, and an insulator's band edges, were calculated once beforehand, and aren't among this design's timed runs.", "check_against_measurements": {"summary": "The work of adhesion was compared with published wetting, mostly read at second hand (Harding 1970, Ogino 1973, Li 1992, Gladkikh 2015, and others). Nearly all is of liquid drops, whose works were divided by 0.78, the median ratio of the liquids' measured tensions to the calculated surface energies. On 46 pairs, changes were 0.73 J/m² off, against 0.84 for predicting none, but changes of substrate alone were no better than predicting none, and Fe, Co and Ni on silica came out about 1 J/m² too low. So the least change is supported only for a change of metal. A single contact angle, fitted to all pairs, does better, at 0.60. Pairs that reacted in the laboratory were left out, though some are allowed here, such as Ti on MgO. The angle was not scored, and the height and the barrier are unchecked. Three pairs that were found later, on Y₂O₃ and BaTiO₃, were missed by 0.4 to 0.6 J/m², and leave those figures nearly as they are. Only 16 of the listed crystals were compared, so the rest are unchecked, as are films of Sb, Bi and compounds.", "properties": {"work of adhesion": {"bar": "missed, with an error in a change of 0.73 J/m² where at most 0.45 was allowed, and 73% of signs right where 80% were needed", "least_change_taken_as_resolved": "0.8 J/m²"}}, "failed": {"a work of adhesion's change between two substrates": "an error in a change of 0.68 J/m², against a bar of 0.45 and 0.60 for predicting no change"}}, "warnings": ["A barrier below about 1 eV may be no barrier at all, since r²SCAN's Fermi level stops near its own conduction edge, which lies up to 0.8 eV below HSE06's.", "There is no Hubbard U, and no spin unless the metal is a magnet, so electrons that pass to the oxide's cations are poorly described."], "caution": "Some of these results are doubtful; see the notes after them.", "work_of_adhesion_J_per_m2": 1.97, "work_to_part_J_per_m2": 1.97, "work_to_part_before_sides_relax_J_per_m2": 4.07, "work_to_part_by_PET_MAD_J_per_m2": 1.45, "given_back_as_sides_relax_J_per_m2": {"film": 0.15, "ceramic": 1.95}, "contact_angle_degrees": 120, "metal_surface_energy_J_per_m2": 3.91, "ceramic_surface_energy_mean_of_both_faces_J_per_m2": 1.35, "first_layer_above_highest_ceramic_atom_angstrom": 1.43, "first_layer_to_nearest_ceramic_atom": {"W–O": {"least_angstrom": 2.05, "mean_angstrom": 2.3, "film_atoms": 6, "film_atoms_near_the_least": 5, "near_means_within_angstrom": 0.35}, "W–Ca": {"least_angstrom": 3.07, "mean_angstrom": 3.43, "film_atoms": 6, "film_atoms_near_the_least": 4, "near_means_within_angstrom": 0.35}, "W–Ti": {"least_angstrom": 2.86, "mean_angstrom": 3.28, "film_atoms": 6, "film_atoms_near_the_least": 4, "near_means_within_angstrom": 0.35}}, "in_the_top_angstrom_of_a_cell_of_the_bare_face": "4 O, 2 Ca and 2 Ti", "area_angstrom2": 41.3, "film_principal_strains": [-0.0074, -0.0175], "angle_as_laid_between_film_shortest_in_plane_bond_and_face_shortest_repeat_degrees": 0.0, "k_mesh": [5, 4, 1], "electron_barrier_with_HSE06_edges_eV": 0.07, "ceramic_HSE06_gap_on_its_mesh_eV": 3.94, "barrier_range_over_the_middle_atoms_eV": 0.88, "barrier_definition": "The bulk's HSE06 conduction edge, lined up on the electrostatic potential at the slab's middle atoms, less the slab's r²SCAN+rVV10 Fermi level. The range is the span of those atoms' line-ups. That span is between single sites of a thin, relaxed slab, and isn't the mean's error. In 173 test designs the innermost atoms alone moved the mean by at most about 0.25 eV.", "bulk_HSE06_and_r2SCAN_edges_seconds_on_16_CPUs": 83, "crystals": ["CaTiO₃ is indexed in Pnma, with a = 5.435 Å, b = 7.608 Å, c = 5.350 Å, as DFT relaxed it. It started from the Crystallography Open Database's entry 1567488, which PET-MAD relaxed first."], "structure_relaxed_by_PET_MAD": {"cell_angstrom": [[5.435, 0.0, 0.0], [0.0, 7.608, 0.0], [0.0, 0.0, 29.487]], "elements": ["O", "O", "O", "Ca", "Ti", "Ti", "Ca", "O", "O", "O", "O", "O", "O", "Ca", "Ti", "Ti", "Ca", "O", "O", "O", "O", "O", "O", "Ca", "Ti", "Ti", "Ca", "O", "O", "O", "O", "O", "O", "Ca", "Ti", "Ti", "Ca", "O", "O", "O", "W", "W", "W", "W", "W", "W", "W", "W", "W", "W", "W", "W", "W", "W", "W", "W", "W", "W", "W", "W", "W", "W", "W", "W"], "positions_angstrom": [[4.517, 3.744, 5.5], [4.517, 0.058, 5.5], [2.549, 5.705, 5.98], [0.227, 1.901, 6.401], [3.031, 7.555, 6.432], [3.031, 3.855, 6.432], [0.188, 5.705, 6.199], [2.591, 1.901, 6.447], [1.121, 3.99, 7.495], [1.121, 7.42, 7.495], [3.794, 4.058, 8.058], [3.794, 7.352, 8.058], [5.297, 1.902, 8.684], [2.568, 5.705, 9.132], [0.14, 0.014, 9.054], [0.14, 3.789, 9.054], [2.972, 1.901, 9.134], [0.127, 5.705, 9.452], [1.579, 3.496, 10.22], [1.579, 0.308, 10.22], [4.305, 3.511, 10.732], [4.297, 0.274, 10.697], [2.906, 5.691, 11.529], [0.177, 1.841, 11.802], [2.756, 0.032, 11.815], [2.771, 3.757, 11.768], [5.329, 5.758, 11.74], [2.53, 1.912, 12.127], [1.157, 4.196, 13.007], [1.182, 7.278, 12.935], [3.824, 3.821, 13.483], [3.884, 7.566, 13.43], [5.713, 1.918, 14.172], [2.638, 5.719, 14.177], [-0.014, 7.659, 14.653], [-0.041, 3.813, 14.476], [2.643, 1.827, 14.426], [5.088, 5.709, 15.005], [1.767, 4.051, 15.808], [1.734, -0.268, 15.565], [4.758, 5.824, 17.05], [7.624, 5.828, 17.208], [6.683, 8.347, 17.306], [5.828, 10.898, 17.244], [4.054, 8.378, 17.317], [8.589, 10.854, 17.257], [3.991, 4.52, 19.474], [6.692, 4.537, 19.462], [5.798, 7.044, 19.476], [4.901, 9.592, 19.535], [8.521, 7.05, 19.497], [7.617, 9.605, 19.511], [4.896, 5.79, 21.752], [7.613, 5.79, 21.752], [6.707, 8.326, 21.752], [5.802, 10.862, 21.752], [3.99, 8.326, 21.752], [8.519, 10.862, 21.752], [3.99, 4.522, 23.987], [6.707, 4.522, 23.987], [5.802, 7.058, 23.987], [4.896, 9.594, 23.987], [8.519, 7.058, 23.987], [7.613, 9.594, 23.987]]}, "structure_relaxed_by_DFT": {"cell_angstrom": [[5.435, 0.0, 0.0], [0.0, 7.608, 0.0], [0.0, 0.0, 29.487]], "elements": ["O", "O", "O", "Ca", "Ti", "Ti", "Ca", "O", "O", "O", "O", "O", "O", "Ca", "Ti", "Ti", "Ca", "O", "O", "O", "O", "O", "O", "Ca", "Ti", "Ti", "Ca", "O", "O", "O", "O", "O", "O", "Ca", "Ti", "Ti", "Ca", "O", "O", "O", "W", "W", "W", "W", "W", "W", "W", "W", "W", "W", "W", "W", "W", "W", "W", "W", "W", "W", "W", "W", "W", "W", "W", "W"], "positions_angstrom": [[4.517, 3.744, 5.5], [4.517, 0.058, 5.5], [2.549, 5.705, 5.98], [0.227, 1.901, 6.401], [3.031, 7.555, 6.432], [3.031, 3.855, 6.432], [0.188, 5.705, 6.199], [2.591, 1.901, 6.447], [1.121, 3.99, 7.495], [1.121, 7.42, 7.495], [3.794, 4.058, 8.058], [3.794, 7.352, 8.058], [5.297, 1.902, 8.684], [2.568, 5.705, 9.132], [0.14, 0.014, 9.054], [0.14, 3.789, 9.054], [2.972, 1.901, 9.134], [0.127, 5.705, 9.452], [1.579, 3.496, 10.22], [1.579, 0.308, 10.22], [4.314, 3.504, 10.71], [4.305, 0.284, 10.681], [2.902, 5.699, 11.512], [0.179, 1.851, 11.803], [2.765, 0.033, 11.794], [2.781, 3.758, 11.755], [5.328, 5.767, 11.739], [2.525, 1.909, 12.123], [1.173, 4.204, 12.99], [1.182, 7.274, 12.949], [3.855, 3.831, 13.46], [3.901, 7.565, 13.414], [5.731, 1.929, 14.191], [2.662, 5.714, 14.162], [0.017, 7.654, 14.595], [0.001, 3.836, 14.445], [2.672, 1.824, 14.391], [5.12, 5.706, 14.984], [1.782, 4.043, 15.784], [1.74, -0.292, 15.552], [4.789, 5.836, 17.047], [7.632, 5.808, 17.196], [6.699, 8.332, 17.273], [5.808, 10.881, 17.228], [4.063, 8.374, 17.294], [8.567, 10.849, 17.241], [3.989, 4.532, 19.428], [6.705, 4.538, 19.421], [5.815, 7.053, 19.44], [4.906, 9.6, 19.483], [8.533, 7.067, 19.447], [7.618, 9.619, 19.474], [4.905, 5.797, 21.713], [7.622, 5.797, 21.713], [6.717, 8.333, 21.713], [5.811, 10.869, 21.713], [3.999, 8.333, 21.713], [8.528, 10.869, 21.713], [3.999, 4.529, 23.948], [6.717, 4.529, 23.948], [5.811, 7.065, 23.948], [4.905, 9.601, 23.948], [8.528, 7.065, 23.948], [7.622, 9.601, 23.948]]}, "notes_on_the_results": {"warnings": ["The ceramic's top, from which the height is taken, is at its highest O, and 0.39 Å above the bare face's. Of the atoms in its outer 1 Å, 2 of 4 O have risen by 0.16 to 0.39 Å, 1 of 2 Ti has risen by 0.14 Å, 1 of 4 O has sunk by 0.25 Å and 2 of 2 Ca have sunk by 0.10 to 0.54 Å. The rest have kept their heights within 0.1 Å."]}, "run_times": ["search of a film's placings with PET-MAD (64 atoms): 103 s on 16 vCPUs (AMD EPYC).", "r²SCAN+rVV10 relaxation of a slab, 5 runs (24 to 64 atoms): 42 to 941 s each on 16 vCPUs (AMD EPYC, Intel Xeon).", "r²SCAN+rVV10 levels of a slab (64 atoms): 41 s on 16 vCPUs (AMD EPYC)."]}